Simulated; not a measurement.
{"formula": "C8H10O8P2U", "space_group": "P2_1/c", "property": "orbital make-up of the electronic states", "method": {"name": "r²SCAN+rVV10, with Löwdin's projections of the states", "program": "our DFT code", "known_error": "In our tests on 61 crystals, our DFT code and VASP agreed within 0.05 eV on a centre and 1 point on a share nine times in ten, but another choice of orbitals often changes a share by 10 to 60% of itself, and typically moves a centre by 0.1 eV, or by 0.3 for an early metal's d and 0.7 for a metal's p."}, "notes": ["Our DFT code projects the states on free atoms' orbitals, made orthogonal by Löwdin's method, and our own script averages over energy, so counts and shares are approximate.", "A shell's centre is the mean energy of the middle 80% of its filled states, over all its element's atoms, and its marks are the means around their 10% and 90% points. Its count includes its share of the bonds, so a formally empty shell has one too.", "What a shell has below the lowest energy that is counted, as in the 2s bands of N, O and F, is left out, so its count can be short.", "Energies are from the valence-band top, and states are counted down to −12 eV. A shell may have gaps between its marks, so its centre is a mean and needn't be a level. Weight in a distant band can pull a mark far out, and the centre too.", "In reality the 5f states of U are much changed by spin–orbit coupling and by correlation, which are left out, so their figures are only a rough guide.", "The shares of the highest filled and the lowest empty state are means over any states that are degenerate with them. Those within 0.3 eV can differ, since a flatter band nearby can outweigh that state.", "The rest of the states lies in shells that aren't named, such as most elements' outer s, or in no orbital, as between the atoms. Most metals' empty p shells aren't projected on, so their neighbours' counts and shares take in part of that weight.", "The d shell of U is wide enough to take in part of the neighbours' states, so its weight in the filled states can be too high.", "The remaining notes are on the crystal's structure and ground state.", "The gap in r²SCAN+rVV10 is typically 20 to 30% too narrow, by our tests.", "With spin–orbit coupling a gap in r²SCAN+rVV10 is usually too narrow, so it needn't be nearer the real one than the gap without."], "caution": "The crystal's structure or ground state is in some doubt; see the notes after the results.", "structure": {"cell": {"a": 10.985, "b": 6.29, "c": 8.98, "beta": 95.02}, "sites": [["U", "2a", 0, 0, 0], ["H", "4e", 0.1569, 0.0524, 0.475], ["H", "4e", 0.3127, 0.1547, 0.8698], ["H", "4e", 0.3453, 0.6615, 0.1669], ["H", "4e", 0.4045, 0.6032, 0.7504], ["H", "4e", 0.4342, 0.1373, 0.5605], ["C", "4e", 0.358, 0.7481, 0.2727], ["C", "4e", 0.3947, 0.0859, 0.9265], ["C", "4e", 0.4301, 0.62, 0.391], ["C", "4e", 0.4638, 0.2037, 0.0341], ["P", "4e", 0.2065, 0.6821, 0.8132], ["O", "4e", 0.0488, 0.23, 0.4746], ["O", "4e", 0.1336, 0.6165, 0.3375], ["O", "4e", 0.1495, 0.5411, 0.6883], ["O", "4e", 0.2247, 0.5489, 0.962]], "relaxed_in": "r²SCAN+rVV10", "starting_structure": "a measured one from the Crystallography Open Database"}, "values": {"filled_shells": {"U 6d": {"electrons_per_atom": 1.7, "centre_eV": -4.22, "lower_mark_eV": -7.0, "upper_mark_eV": -2.7}, "U 5f": {"electrons_per_atom": 2.5, "centre_eV": -2.55, "lower_mark_eV": -4.5, "upper_mark_eV": -1.2}, "H 1s": {"electrons_per_atom": 0.6, "centre_eV": -5.52, "lower_mark_eV": -9.8, "upper_mark_eV": -2.5}, "C 2p": {"electrons_per_atom": 3.0, "centre_eV": -4.33, "lower_mark_eV": -8.8, "upper_mark_eV": -0.7}, "P 3p": {"electrons_per_atom": 1.3, "centre_eV": -5.96, "lower_mark_eV": -9.2, "upper_mark_eV": -3.4}, "O 2p": {"electrons_per_atom": 4.7, "centre_eV": -3.57, "lower_mark_eV": -7.2, "upper_mark_eV": -1.7}}, "shares_within_0.3_eV_of_the_valence_band_top_percent": {"C 2p": 85, "O 2p": 5, "H 1s": 4, "P 3p": 2, "U 5f": 1, "the rest": 3}, "shares_within_0.3_eV_of_the_conduction_band_bottom_percent": {"U 5f": 97, "O 2p": 2, "the rest": 1}, "shares_of_the_highest_filled_state_percent": {"C 2p": 85, "O 2p": 5, "H 1s": 4, "P 3p": 2, "U 5f": 1, "the rest": 3}, "shares_of_the_lowest_empty_state_percent": {"U 5f": 100}}, "ground_state": {"method": "r²SCAN+rVV10", "program": "our DFT code", "energy_above_hull_meV_per_atom": 112, "magnetic_order": "none"}, "notes_on_the_results": {"notes": ["The remaining notes are on the crystal's structure and ground state.", "Its volume ends 5% smaller than in the measured structure from which it began."]}, "run_times": {"this_property": ["Our DFT code, r²SCAN+rVV10 single point with density of states (58 atoms, 36 k-points, 315-point k-mesh for the density of states): 1.8 min on 16 vCPUs (AMD EPYC)."]}}